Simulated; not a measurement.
{"formula": "Ba2Cu2PaS5", "space_group": "C2/m", "property": "relaxed structure and formation energy", "method": {"name": "r²SCAN", "program": "dft", "known_error": "On compounds of Pa to Cm in our tests, with or without rVV10, it missed over 50 measured formation enthalpies by 0.07 to 0.08 eV per atom and 147 volumes by 2.2% on average. Its competing phases and elements may have used any of our builds. Put on one zero, their energies agreed within 0.13 meV per atom in nine of ten, but about one magnetic run in fifty ended in another state."}, "notes": ["A learned potential took the relaxation's first steps, and DFT finished it. No distortion of lower symmetry was looked for, except any that an order of spins or orbitals brings, so the crystal may be unstable against one.", "The values with spin–orbit coupling rest on a further run, with no atom moved and the spins started along c. All the others leave it out. With Pa to Cm we haven't tested the coupling's effect on the formation energy against measurement, and it can differ much between functionals and between programs.", "The hull is built from a list of measured and predicted phases of these elements, in the same method. Most of those were relaxed by a learned potential and then loosely by DFT, which in a few left the potential's cell as it was.", "In our tests the cohesive energies of 22 transition metals missed by 0.4 eV per atom on average, and a compound carries its elements' errors in proportion.", "In our tests the cohesive energies of Th to Cm missed by up to 1 eV per atom.", "A label such as S1 counts that element's sites, in the structure's order.", "The formation energy is relative to bcc Ba, fcc Cu, tetragonal Pa and orthorhombic S₈.", "Our list of phases has no other structure of this formula, so none was compared.", "Few compounds of Pa have been made, so a missing competing phase is likelier than usual.", "A partly filled 5f shell has several states in r²SCAN, and a calculation can end in one that is up to 0.1 eV per atom above the lowest, with another gap and another ranking of the magnetic orders.", "The moments on protactinium are the spins alone, without the orbital moment, which opposes the spin and is usually as large or larger. The real moments on protactinium, and their order, may be quite different, or they may vanish.", "Protactinium has no stable isotope, so this crystal is radioactive.", "Its gap is called direct or indirect in the zone of the magnetic cell, which is twice as large as the crystal's primitive cell and folds its bands. r²SCAN puts the filled 5f levels of protactinium too high and the empty ones too low, so the real gap may be much wider than r²SCAN's.", "r²SCAN can choose the wrong magnetic order, or give one to a crystal that really has none."], "structure": {"cell": {"a": 13.727, "b": 4.036, "c": 9.375, "beta": 115.87}, "sites": [["Ba", "4i", 0.1762, 0, 0.7006], ["Cu", "4i", 0.4478, 0, 0.7022], ["Pa", "2a", 0, 0, 0], ["S", "2d", 0, 0.5, 0.5], ["S", "4i", 0.1439, 0, 0.3076], ["S", "4i", 0.388, 0, 0.0682]], "relaxed_in": "r²SCAN", "before_relaxation": {"source": "a guess, made by putting other elements into another crystal's structure, and relaxing or resizing it with learned potentials", "space_group": "C2/m", "cell": {"a": 13.702, "b": 4.092, "c": 9.392, "beta": 115.87}, "sites": [["Ba", "4i", 0.1758, 0, 0.6958], ["Cu", "4i", 0.4475, 0, 0.7018], ["Pa", "2a", 0, 0, 0], ["S", "2d", 0, 0.5, 0.5], ["S", "4i", 0.1437, 0, 0.3082], ["S", "4i", 0.3891, 0, 0.0669]]}}, "values": {"formation_energy_eV_per_atom": -1.725, "energy_above_hull_meV_per_atom": 0, "cohesive_energy_eV_per_atom": 5.03, "band_gap_eV": 0.06, "gap_is_direct": true, "least_direct_gap_eV": 0.06, "density_g_per_cm3": 5.64, "volume_Å3_per_atom": 23.36, "magnetic_order": "antiferromagnetic", "kind_of_order_is_decided_in_this_method": true, "net_moment_μB_per_formula_unit": 0.0, "formation_energy_with_spin_orbit_eV_per_atom": -1.726, "band_gap_with_spin_orbit_eV": 0.0, "dimensions_of_bonding": 3, "is_polar": false, "nearest_neighbours_Å": {"Cu–S": 2.3, "Pa–S": 2.69, "Ba–S": 3.08}, "neighbours": {"Ba": "8 S at 3.08 to 3.51 Å", "Cu": "4 S (1 at 2.30, 1 at 2.34 and 2 at 2.36 Å) and 2 Pa at 3.26 Å [CuS₄ tetrahedron, angles 104 to 118°]", "Pa": "6 S (2 at 2.69 and 4 at 2.78 Å) and 4 Cu at 3.26 Å [PaS₆ octahedron, angles 87 to 93°]", "S1": "2 Cu at 2.30 Å (180° apart) and 4 Ba at 3.08 Å", "S2": "2 Cu at 2.36 Å (118° apart), 1 Pa at 2.69 Å and 3 Ba (2 at 3.22 and 1 at 3.51 Å)", "S3": "1 Cu at 2.34 Å, 2 Pa at 2.78 Å and 3 Ba (2 at 3.35 and 1 at 3.40 Å)"}, "shortest_distances_of_other_pairs_Å": {"Ba–Cu": 3.72}, "lowest_mixture_of_other_formulas": [{"formula": "Ba2CuPaS5", "space_group": "Cmc2_1", "share_of_atoms": 0.9, "formation_energy_eV_per_atom": -1.904, "structure_is_from": "Alexandria"}, {"formula": "Cu", "share_of_atoms": 0.1}], "energy_above_that_mixture_meV_per_atom": -11}, "notes_on_the_results": {"notes": ["Through its 8 S, Ba shares faces with 2 Ba, edges with 5 Ba, 5 Cu and 3 Pa, and corners with 2 Ba, 3 Cu and 3 Pa. Through its 4 S, Cu shares edges with 5 Ba and 2 Pa, and corners with 3 Ba and 3 Cu (Cu–S–Cu 118 to 180°). Through its 6 S, Pa shares edges with 6 Ba, 4 Cu and 2 Pa, and corners with 6 Ba.", "The relaxed crystal is itself among the listed phases, one built by analogy with a form of Ba₂Cu₂US₅.", "With spin–orbit coupling any gap is at most 0.03 eV."]}, "run_times": {"relaxation_and_ground_state": ["The learned potential PET-MAD, first guess at the structure, which DFT may not use (10 atoms): 14 s on 4 vCPUs (AMD EPYC).", "r²SCAN single point, 2 runs (10 atoms): 15 s (48 k-points, spin-polarised) and 18 s (144 k-points, light settings) on 4 vCPUs.", "r²SCAN single point, 15 runs (spin-polarised): from 4 s (10 atoms, 144 k-points, light settings) to 2.6 min (20 atoms, 240 k-points) on 16 vCPUs, summing to 8.8 min.", "r²SCAN relaxation, 2 runs (spin-polarised, 5 steps): 35 s (10 atoms, 189 k-points) and 54 s (20 atoms, 80 k-points) on 16 vCPUs.", "r²SCAN single point with band energies, 3 runs (20 atoms, spin-polarised): from 16 s (60 k-points, bands at 8 k-points) to 1.7 min (240 k-points, bands at 138 k-points) on 16 vCPUs (Intel Xeon), summing to 2.7 min.", "r²SCAN+SOC single point with band energies (20 atoms, 60 k-points, bands at 8 k-points): 28 s on 16 vCPUs (AMD EPYC).", "Together these used 3.6 vCPU-hours."]}}